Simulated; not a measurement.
{"material": "amorphous SiO₂/largely crystalline HfO₂ with an oxide layer of 50% Li and 50% Sn, at 3.6×10¹⁴ cations/cm²", "family": "thinner and thicker dipole layers between amorphous silica and largely crystalline hafnia", "design": {"dopant": "Sn", "codopant": "Li", "share": 50, "cations": 4}, "added_cations_1e14_per_cm2": {"Li": 1.81, "Sn": 1.81}, "method": "Learned potentials made this structure. NEP89 quenched the two films, and PET-MAD relaxed them, and then, with every mass set to 25 u, melted the middle of the stack at 5000 K, held it at 3200 K for 4.5 ps, cooled it to 1400 K in 9 ps and then to 100 K, and relaxed it. r²SCAN at 500 eV (PAW, Γ point, dipole correction) then relaxed it for up to 12 steps, towards 0.12 eV/Å. Atoms tagged 0 stayed where the potentials put them, and those tagged 2 moved as one body. The undoped stacks' and crystalline oxides' values were calculated beforehand in the DFT code, with the same PAW files. A threshold shift is the vacuum step of a blank, which is the same stack with a layer of HfO₂, less this stack's. The blank's layer has as many cations as this one. What HSE06 adds to the blank is taken from a blank with eight. No cell was tested for whether bonds still join the silica to the hafnia.", "check_against_measurements": "At this dose the method failed its check. With La, Al and Y, mean shifts from the blank were 0.165 V off, where predicting no shift gives 0.166, though the three came out in the measured order. From the stack with no layer, which wasn't the check's zero, they were 0.05 V off. The measured values were interpolated or scaled from other doses, and the other elements and quantities are unchecked at this one. No measured shift was compared for Li. No measured shift was compared for Sn.", "limits": "There is no silicon channel, gate metal or fixed charge, and the layer was put at the interface by hand. The potentials have no explicit long-range electrostatics. PET-MAD's energies favour large dipoles more than r²SCAN's do, so it probably exaggerates differences between layers. The slab's free faces can set its gap. The melt's height is fixed by an assumed volume for each oxide, which the added thickness mostly repeats.", "note": "This is one small glass. Its step scatters from glass to glass by 0.6 to 1.2 V, depending on the layer, so only the mean of many is a prediction. A state's shares are as the DFT code divides it among the atoms, and another division would give other shares.", "zero_of_the_shifts": "The blank only adds HfO₂ to HfO₂, which should shift nothing, yet its vacuum step lies 0.21 ± 0.05 V from that of the stack with no layer, for an unknown cause. So the zero of these shifts is unsure by about that much, and those from the blank were mostly more negative than the measured ones.", "threshold_shift_of_all_cells_V": {"mean": -0.306, "standard_error": 0.077, "cells": 124, "mean_from_the_stack_with_no_layer": -0.094}, "r2SCAN": {"vacuum_step_hafnia_less_silica_eV": -1.285, "slab_gap_eV": 3.66, "highest_filled_state_shares": {"Si": 0.0, "O": 0.95, "Hf": 0.05, "Sn": 0.0, "Li": 0.0}, "lowest_empty_state_shares": {"Si": 0.01, "O": 0.54, "Hf": 0.14, "Sn": 0.3, "Li": 0.01}, "threshold_shift_V": 0.104, "largest_force_left_eV_per_angstrom": 0.045, "dopants": {"Li": {"effective_coordination_number": 3.4, "oxygen_bond_angstrom": 1.942, "share_of_its_oxygens_on_Si": 0.0, "share_of_its_oxygens_on_Hf": 0.86}, "Sn": {"effective_coordination_number": 4.4, "oxygen_bond_angstrom": 2.004, "share_of_its_oxygens_on_Si": 0.0, "share_of_its_oxygens_on_Hf": 0.88}}, "Si_O_Si_bridges": 47, "oxygens_on_one_Si": 2, "O_O_bonds": 0}, "structure_from_the_learned_potentials": {"cell_angstrom": [10.5, 10.5, 27.0], "elements": "Si O O O O O O O O O Si Si O Si O O O O O Si O O Si Si Si O O Si O O O O O Si Si Si Si O O O Si O Si O O Si O Si O O O O O O O Si Si O O Si O Si Si O O Si O O O O O Si Hf Hf O Hf Hf O O O Hf O Hf O O O O O O O O O O O Hf Hf O O O O O O O O O O O Hf O O O Hf O Hf Hf O Hf O O Hf O Hf Hf O O Hf O O Hf O O Hf Hf O Hf O O O Hf O Hf O O Hf O O O Sn Li O O Sn Li", "tags": "010010000000111110100001100110100011110101010110101010110010011000011110111212122212222222211122112221121221121212111212122211122111212111121221111111111", "positions_angstrom": [[1.001, 0.464, 6.011], [0.813, 9.233, 9.724], [0.733, 9.462, 5.384], [10.414, 1.648, 5.669], [4.776, 9.628, 16.117], [9.079, 9.995, 8.348], [3.467, 5.588, 7.223], [7.79, 6.24, 5.023], [2.524, 7.428, 5.398], [0.857, 7.606, 7.336], [3.625, 1.691, 6.474], [9.263, 5.832, 5.605], [0.94, 10.382, 12.04], [4.244, 9.514, 11.313], [8.481, 1.248, 12.182], [7.724, 3.929, 11.968], [7.24, 6.529, 11.378], [1.061, 4.887, 7.572], [1.808, 2.291, 10.718], [0.24, 6.236, 7.965], [2.949, 3.075, 6.961], [9.174, 3.035, 7.702], [0.988, 7.881, 5.733], [8.138, 5.212, 11.085], [2.524, 3.732, 10.869], [4.939, 6.402, 5.074], [7.831, 2.153, 5.645], [0.656, 1.41, 11.464], [0.298, 6.327, 9.551], [4.55, 7.909, 7.155], [4.81, 1.835, 9.881], [6.599, 3.22, 7.702], [0.977, 0.293, 7.616], [2.572, 4.368, 7.835], [7.542, 2.379, 11.528], [0.048, 10.438, 8.924], [0.513, 6.095, 11.136], [7.469, 8.966, 10.197], [10.41, 6.859, 5.013], [5.464, 8.525, 11.836], [3.802, 6.824, 6.19], [7.72, 2.326, 9.912], [9.294, 2.764, 6.079], [8.08, 4.801, 9.494], [5.089, 1.95, 5.807], [6.469, 7.789, 10.743], [2.948, 4.192, 9.382], [7.906, 3.385, 8.679], [3.807, 3.304, 11.798], [3.947, 0.714, 7.708], [4.088, 0.473, 12.025], [9.305, 6.053, 7.23], [10.302, 1.083, 10.073], [6.349, 5.993, 7.185], [0.4, 2.309, 12.811], [4.634, 1.928, 11.495], [7.565, 9.588, 8.678], [6.233, 4.165, 5.248], [0.749, 7.552, 11.783], [6.339, 5.727, 5.578], [6.504, 0.295, 8.453], [4.973, 0.552, 8.911], [1.295, 8.983, 11.257], [2.498, 0.951, 5.563], [7.126, 8.416, 7.659], [6.422, 2.822, 6.115], [9.533, 4.225, 5.353], [9.603, 5.546, 11.658], [5.653, 7.182, 9.477], [1.661, 4.978, 11.47], [4.538, 9.741, 9.743], [5.906, 7.376, 7.89], [0.777, 2.357, 14.781], [8.608, 2.949, 17.664], [7.088, 4.258, 18.373], [8.762, 7.023, 21.558], [5.177, 8.602, 17.912], [1.759, 8.278, 19.974], [3.384, 9.624, 18.333], [1.762, 0.303, 20.169], [3.511, 9.69, 20.458], [5.261, 8.278, 19.976], [3.639, 5.812, 16.295], [0.015, 5.874, 21.982], [3.511, 3.067, 21.929], [8.762, 5.551, 20.172], [0.012, 8.313, 21.931], [5.26, 3.027, 19.973], [7.008, 3.066, 21.928], [7.011, 8.316, 21.934], [3.513, 0.627, 21.982], [2.424, 1.258, 14.762], [3.469, 4.367, 18.278], [6.805, 2.139, 17.002], [3.512, 4.438, 20.458], [0.012, 9.688, 20.46], [4.278, 7.041, 14.918], [9.244, 8.715, 13.185], [0.012, 3.065, 21.927], [7.011, 0.626, 21.987], [1.762, 3.028, 19.973], [7.057, 9.387, 18.355], [0.091, 4.024, 18.266], [3.512, 5.876, 21.985], [10.456, 6.842, 18.056], [8.761, 8.278, 19.976], [5.264, 0.302, 20.168], [10.325, 10.388, 16.716], [10.376, 5.937, 14.551], [5.26, 5.552, 20.169], [2.876, 8.721, 11.458], [7.011, 9.688, 20.462], [6.09, 2.027, 12.138], [1.763, 7.023, 21.556], [5.372, 3.271, 17.727], [9.923, 0.767, 14.88], [8.566, 10.439, 13.647], [8.761, 0.302, 20.173], [1.746, 6.472, 16.452], [5.262, 1.773, 21.556], [7.103, 6.836, 14.254], [8.761, 1.774, 21.558], [5.261, 7.023, 21.558], [7.01, 5.877, 21.982], [9.026, 1.037, 17.625], [3.099, 0.3, 16.359], [6.436, 7.502, 16.789], [0.012, 0.626, 21.983], [1.763, 1.775, 21.556], [1.641, 9.332, 16.345], [10.47, 9.292, 18.38], [1.719, 7.968, 17.865], [7.01, 4.439, 20.458], [1.192, 1.387, 16.992], [0.013, 4.439, 20.457], [3.742, 1.911, 17.431], [3.76, 7.113, 17.807], [1.777, 3.921, 15.979], [8.637, 7.78, 17.803], [1.764, 5.553, 20.166], [1.964, 3.056, 17.851], [3.508, 8.317, 21.928], [8.761, 3.028, 19.974], [0.032, 5.336, 16.484], [9.652, 3.4, 15.954], [6.867, 9.884, 14.4], [5.213, 4.561, 16.248], [5.842, 8.25, 14.898], [7.267, 0.382, 17.177], [8.611, 6.125, 16.579], [9.1, 8.755, 16.069], [8.995, 7.257, 14.49], [6.818, 5.699, 15.99]]}, "structure_after_r2SCAN": {"cell_angstrom": [10.5, 10.5, 27.0], "elements": "Si O O O O O O O O O Si Si O Si O O O O O Si O O Si Si Si O O Si O O O O O Si Si Si Si O O O Si O Si O O Si O Si O O O O O O O Si Si O O Si O Si Si O O Si O O O O O Si Hf Hf O Hf Hf O O O Hf O Hf O O O O O O O O O O O Hf Hf O O O O O O O O O O O Hf O O O Hf O Hf Hf O Hf O O Hf O Hf Hf O O Hf O O Hf O O Hf Hf O Hf O O O Hf O Hf O O Hf O O O Sn Li O O Sn Li", "tags": "010010000000111110100001100110100011110101010110101010110010011000011110111212122212222222211122112221121221121212111212122211122111212111121221111111111", "positions_angstrom": [[1.001, 0.464, 6.011], [0.81, 9.217, 9.708], [0.733, 9.462, 5.384], [10.414, 1.648, 5.669], [4.521, 9.447, 15.944], [9.079, 9.995, 8.348], [3.467, 5.588, 7.223], [7.79, 6.24, 5.023], [2.524, 7.428, 5.398], [0.857, 7.606, 7.336], [3.625, 1.691, 6.474], [9.263, 5.832, 5.605], [0.911, 10.37, 12.012], [4.239, 9.506, 11.297], [8.389, 1.139, 12.108], [7.772, 3.895, 11.956], [7.229, 6.501, 11.356], [1.061, 4.887, 7.572], [1.784, 2.276, 10.722], [0.24, 6.236, 7.965], [2.949, 3.075, 6.961], [9.174, 3.035, 7.702], [0.988, 7.881, 5.733], [8.139, 5.192, 11.071], [2.5, 3.717, 10.864], [4.939, 6.402, 5.074], [7.831, 2.153, 5.645], [0.61, 1.387, 11.425], [0.3, 6.343, 9.548], [4.55, 7.909, 7.155], [4.802, 1.83, 9.882], [6.599, 3.22, 7.702], [0.977, 0.293, 7.616], [2.572, 4.368, 7.835], [7.526, 2.355, 11.508], [0.049, 10.42, 8.911], [0.509, 6.098, 11.131], [7.448, 8.957, 10.196], [10.41, 6.859, 5.013], [5.437, 8.489, 11.823], [3.802, 6.824, 6.19], [7.703, 2.321, 9.895], [9.294, 2.764, 6.079], [8.084, 4.8, 9.481], [5.089, 1.95, 5.807], [6.46, 7.766, 10.735], [2.941, 4.174, 9.381], [7.906, 3.385, 8.679], [3.776, 3.292, 11.796], [3.947, 0.714, 7.708], [4.104, 0.46, 12.018], [9.305, 6.053, 7.23], [10.283, 1.074, 10.031], [6.349, 5.993, 7.185], [0.24, 2.294, 12.722], [4.619, 1.929, 11.493], [7.565, 9.588, 8.678], [6.233, 4.165, 5.248], [0.749, 7.548, 11.789], [6.339, 5.727, 5.578], [6.504, 0.295, 8.453], [4.974, 0.552, 8.909], [1.283, 8.974, 11.243], [2.498, 0.951, 5.563], [7.126, 8.416, 7.659], [6.422, 2.822, 6.115], [9.533, 4.225, 5.353], [9.594, 5.557, 11.635], [5.642, 7.171, 9.47], [1.646, 4.97, 11.458], [4.544, 9.735, 9.735], [5.906, 7.376, 7.89], [0.547, 2.199, 14.69], [8.349, 2.756, 17.52], [6.824, 4.067, 18.21], [8.505, 6.804, 21.396], [4.922, 8.415, 17.746], [1.501, 8.058, 19.812], [3.125, 9.424, 18.171], [1.504, 0.084, 20.007], [3.254, 9.471, 20.296], [5.003, 8.059, 19.814], [3.395, 5.632, 16.1], [-0.243, 5.654, 21.82], [3.253, 2.848, 21.767], [8.504, 5.332, 20.01], [-0.246, 8.094, 21.769], [5.002, 2.808, 19.811], [6.75, 2.846, 21.766], [6.753, 8.097, 21.772], [3.255, 0.408, 21.82], [2.212, 1.117, 14.628], [3.218, 4.177, 18.126], [6.541, 1.935, 16.858], [3.254, 4.219, 20.296], [-0.246, 9.469, 20.298], [4.035, 6.868, 14.727], [9.023, 8.554, 13.016], [-0.246, 2.846, 21.765], [6.753, 0.407, 21.825], [1.504, 2.809, 19.811], [6.811, 9.191, 18.19], [-0.17, 3.83, 18.119], [3.254, 5.657, 21.823], [10.215, 6.652, 17.906], [8.503, 8.059, 19.814], [5.006, 0.083, 20.006], [10.085, 10.204, 16.566], [10.15, 5.806, 14.427], [5.003, 5.333, 20.007], [2.867, 8.726, 11.436], [6.753, 9.469, 20.3], [6.066, 2.074, 12.14], [1.505, 6.804, 21.394], [5.116, 3.084, 17.559], [9.721, 0.574, 14.724], [8.346, 10.266, 13.514], [8.503, 0.082, 20.011], [1.504, 6.288, 16.299], [5.004, 1.554, 21.394], [6.876, 6.664, 14.103], [8.504, 1.555, 21.396], [5.003, 6.804, 21.396], [6.752, 5.658, 21.82], [8.775, 0.851, 17.456], [2.854, 0.122, 16.203], [6.167, 7.306, 16.623], [-0.246, 0.407, 21.821], [1.505, 1.556, 21.394], [1.396, 9.154, 16.192], [10.206, 9.088, 18.216], [1.484, 7.779, 17.698], [6.752, 4.22, 20.296], [0.947, 1.205, 16.839], [-0.245, 4.22, 20.295], [3.487, 1.721, 17.294], [3.518, 6.926, 17.619], [1.526, 3.744, 15.847], [8.399, 7.6, 17.657], [1.506, 5.334, 20.004], [1.725, 2.87, 17.707], [3.25, 8.098, 21.766], [8.503, 2.808, 19.812], [-0.219, 5.171, 16.351], [9.396, 3.225, 15.817], [6.665, 9.698, 14.303], [4.951, 4.368, 16.076], [5.607, 8.065, 14.744], [7.026, 0.186, 16.995], [8.361, 5.947, 16.44], [8.875, 8.571, 15.912], [8.758, 7.107, 14.338], [6.574, 5.5, 15.841]]}, "run_times": ["melt and quench of 2 cells with the learned potential PET-MAD, 64 runs (153 atoms): 2,410 to 6,810 s each on 4 vCPUs (AMD EPYC, Intel Xeon).", "r²SCAN relaxation, 128 runs (153 atoms): 100 to 807 s each on 16 vCPUs (AMD EPYC, Intel Xeon).", "HSE06 single point, 4 runs (153 atoms): 536 to 932 s each on 16 vCPUs (AMD EPYC, Intel Xeon)."]}